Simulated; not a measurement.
{"formula": "CaAu2F8", "space_group": "P4/mcc", "property": "refractive index and optical absorption", "method": {"name": "r²SCAN by independent particles, moved to HSE06's gap, without excitons, local fields, phonons or spin–orbit coupling", "program": "dft", "known_error": "In our tests on 54 crystals with direct gaps over 1.2 eV, it missed the refractive index measured below the gap by 3% on average, while Abbe numbers were about a quarter too high, and absorption near the edge was often only half the measured."}, "notes": ["If p, d or f levels of Au form a band edge, spin–orbit coupling mixes them, which can brighten a weak or forbidden transition, though not one that parity forbids, and can shrink the spread between polarisations.", "If this gap lies between the filled and the empty d levels of Au, excitations within that shell can absorb light far below it.", "The onsets share the error of HSE06's gap. In our one test on a compound with trivalent Cu, Ag or Au, the mixed-valent AgO, HSE06's gap was a few tenths of an eV narrower than the measured one, though it often overstates other metals' gaps between d levels.", "The remaining notes are on the crystal's structure and ground state.", "In our tests on compounds of Rh, Ir, Pd, Pt or Au with oxygen or a halogen, the gap in r²SCAN was typically 30 to 50% narrower than HSE06's, which may itself be too wide."], "caution": "Some of these results are doubtful; see the notes after them.", "values": {"refractive_index_at_long_wavelengths": 1.6, "electronic_permittivity": 2.56, "refractive_index_at_589_nm": 1.62, "refractive_index_at_589_nm_by_polarisation": {"across c": 1.59, "along c": 1.68}, "birefringence_at_long_wavelengths": 0.09, "birefringence_at_589_nm": 0.097, "abbe_number": 43, "onset_of_direct_absorption_at_1_per_μm_eV": 4.76, "onset_above_band_gap_eV": 0.46, "onset_of_direct_absorption_at_10_per_μm_eV": 6.54, "direct_absorption_at_589_nm_per_μm": 0, "efficiency_of_an_ideal_solar_cell_0.5_μm_thick_by_direct_absorption_percent": 0.0}, "structure": {"cell": {"a": 5.806, "c": 10.513}, "sites": [["Ca", "2a", 0, 0, 0.25], ["Au", "4e", 0, 0.5, 0], ["F", "16n", 0.1417, 0.3072, 0.1278]], "relaxed_in": "r²SCAN", "starting_structure": "a guess, made by putting other elements into another crystal's structure, and relaxing or resizing it with learned potentials"}, "ground_state": {"method": "r²SCAN", "program": "dft", "energy_above_hull_meV_per_atom": 0, "magnetic_order": "none"}, "notes_on_the_results": {"notes": ["Every transition is moved up by 1.66 eV, which makes the least direct gap 4.30 eV, as in HSE06. That is also its band gap.", "The transition across r²SCAN's least direct gap, at M, is forbidden or nearly so: its Kane energy 2|p|²/m is under 0.01 eV. No transition at that point up to 3.0 eV higher has a mean Kane energy of 1 eV.", "Direct absorption that is under 1 per μm, but can still matter in a thick piece, begins at the least direct gap of 4.30 eV.", "Some polarisation reaches 1 per μm at 4.72 eV, and at 5.07 eV all of them do, a spread of 0.35 eV. By axis, it is first reached at 5.07 eV across c and 4.72 eV along c.", "Up to 11 eV, the mean ε₂, smoothed by 0.1 eV, has peaks of 1.9 at 7.0 eV and 7.6 at 7.9 eV.", "Spin–orbit coupling, which is left out, narrows the least direct gap by 0.06 eV, and may move the onsets by as much.", "In hindsight, the test on AgO probably shows no error of HSE06's."]}, "run_times": {"this_property": ["HSE06 single point (22 atoms, 32 k-points): 14 s on 16 vCPUs (AMD EPYC).", "r²SCAN single point with independent-particle optics (22 atoms, 75 k-points, 187 bands, k·p interpolation between the k-points): 62 s on 4 vCPUs (AMD EPYC).", "r²SCAN single point with independent-particle optics (22 atoms, 75 k-points, 1 k-point for the optics, 47 empty bands): 22 s on 4 vCPUs (AMD EPYC).", "Together these used 9.3 vCPU-minutes."]}}